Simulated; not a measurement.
{"formula": "KIrP", "space_group": "P4/nmm", "property": "optical response and colour of a metal", "method": {"name": "r²SCAN+rVV10", "program": "dft", "known_error": "In our tests on 21 metals, its reflectance near 633 nm missed the measured one by 4 percentage points in the median, but by 19 to 28 in copper, TiN and AuAl₂, and in an earlier test by 38 in VN."}, "notes": ["The spectrum is that of independent particles, without local fields or spin–orbit coupling. The free electrons' damping isn't calculated, but taken as 0.1 eV. The transitions between bands are smeared by 0.1 eV, and their lifetimes, which would smooth peaks and dips, are left out.", "A reflectance is a flat surface's at normal incidence, and the colour is that of its mirror reflection in daylight. They and ε are means over polarisations. The film is free-standing and has that mean ε, and the sunlight is AM1.5G. The sphere is far smaller than the wavelength, and a value for a range is a mean over photon energy. The dip is the lowest clear local minimum from 390 to 750 nm, and its place is only rough.", "Local fields would change ε most for light polarised perpendicular to its layers.", "The lowest plasmon is taken as the first energy at which ε₁ rises through zero with an ε₂ under 2, or under 5 if that zero is sharp. The strongest peak of energy loss can lie far higher."], "structure": {"origin_choice": 2, "cell": {"a": 3.933, "c": 10.355}, "sites": [["K", "2c", 0.25, 0.25, 0.2948], ["Ir", "2a", 0.75, 0.25, 0], ["P", "2c", 0.25, 0.25, 0.876]], "relaxed_in": "r²SCAN+rVV10", "starting_structure": "a calculated one from the Alexandria database"}, "values": {"unscreened_plasma_energy_of_free_electrons_eV": 3.03, "least_unscreened_plasma_energy_over_polarisations_eV": 0.91, "polarisation_of_plasmon_and_onset": "across c", "lowest_plasmon_eV": 4.91, "interband_onset_eV": 0.39, "width_of_clear_window_above_plasmon_eV": 0.0, "reflectance_percent": {"450 nm": 34, "550 nm": 23, "633 nm": 21, "650 nm": 22}, "permittivity_at_633_nm": {"ε1": 3.0, "ε2": 4.4}, "dip_in_reflectance": {"wavelength_nm": 620, "reflectance_percent": 21}, "interband_ε2": {"0.5 eV": 3.1, "0.75 eV": 10, "1 eV": 13, "1.25 eV": 8.1, "1.5 eV": 8.0, "2 eV": 4.2, "3 eV": 8.9, "5 eV": 3.5}, "colour_CIELAB": {"L*": 56, "a*": 1, "b*": -15, "C*": 15}, "sunlight_absorbed_by_an_opaque_piece_percent": 64, "daylight_through_a_10_nm_film_percent": 60, "width_of_hyperbolic_range_eV": 0.37, "absorption_of_a_small_sphere_in_water_um2_per_um3": {"400 to 700 nm": 16, "700 to 1350 nm": 14}, "mean_interband_ε2_from_800_to_2500_nm": 9.2}, "ground_state": {"method": "r²SCAN+rVV10", "program": "dft", "energy_above_hull_meV_per_atom": 6, "magnetic_order": "none"}, "notes_on_the_results": {"notes": ["The free electrons' plasma energy is 3.03 eV (3.7 across c and 0.9 along c). The plasmon is given for light polarised across c, where the crystal conducts best. That polarisation's ε₁ first rises through zero at 1.16 eV, but with an ε₂ of 9.1 that is too damped to count as a plasmon. The lowest zero that is sharp, or has little loss, is the plasmon at 4.91 eV. By axis, the lowest plasmons are: 4.91 eV (a zero at 1.16 eV is too damped) across c and none under 8 eV (a zero at 0.22 eV is too damped) along c.", "Up to 8 eV, the mean ε₂ of the transitions between bands has 5 peaks, of which the lowest in energy and the most prominent are 13 at 1.0 eV, 9.8 at 2.8 eV, 8.0 at 4.4 eV and 4.2 at 6.9 eV. For light polarised across c, the ε₂ of the transitions between bands first reaches 1 at 0.39 eV. It is over 1 at the plasmon, so no clear window, in which it would stay under 1, opens there.", "At 633 nm, by axis, ε is 3.0 + 5.7i across c and 2.9 + 1.9i along c. Depending on the polarisation, it reflects 26% across c and 11% along c, a contrast of 15 points.", "Between 0.5 and 5 eV, a small sphere of it in water absorbs with its most prominent peak at 4.78 eV, where its cross-section for each volume is 76 μm² per μm³ and ε is −1.8 + 4.2i for the polarisation that absorbs most. The sphere's plasmon needs ε₁ near −3.5 and a small ε₂.", "From 0.3 eV, the lowest energy that is looked at, to 0.67 eV the crystal is hyperbolic: ε₁ is negative for one polarisation and positive for another, and in both larger in size than ε₂. The loss matters least at 0.40 eV, where ε is −62 + 21i across c and 12 + 3.0i along c. Its upper end is set by the negative ε₁, and just beyond it ε is −12 + 12i across c.", "The remaining notes are on the crystal's structure and ground state.", "The crystal lies 6 meV per atom above another structure of this formula, one from OQMD in space group Cmce."]}, "run_times": {"this_property": ["r²SCAN+rVV10 single point with independent-particle optics (6 atoms, 384 k-points, 192-point k-mesh for the optics, 87 bands, k·p interpolation between the k-points): 19 s on 4 vCPUs (AMD EPYC)."]}}